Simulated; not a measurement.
{"material": "amorphous Ca₀.₆Ti₀.₄O₁.₄ on GaN", "family": "amorphous insulators on GaN and silicon carbide", "design": {"channel": "GaN", "host": "Ca", "guest": "Ti", "share": 0.4, "nitrogen": 0}, "what": "one periodic stack of amorphous Ca₀.₆Ti₀.₄O₁.₄ and GaN(0001), with two interfaces", "formula": "Ca28Ga120Ti19H18N120O75", "method": "Quenched from the melt with the learned potential PET-MAD, and partly relaxed in r²SCAN with the channel's inner planes held. The barriers use this stack's line-up, HSE06 edges for the channel, and dielectric-dependent PBE0 edges for the vibrating glass. The channel is two mirrored halves, whose backs are capped with hydrogen and face each other across a gap.", "check_against_measurements": {"summary": "Barriers for holes were compared with 18 photoemission values from three groups, mostly of simple oxides on GaN. A change of insulator within one group's values was 0.63 eV off, against 1.03 eV for predicting no change, but among the metal oxides alone it was hardly better than predicting no change. Barriers for electrons failed the same check (1.6 eV off, no better than no change), and oxynitrides, the interface's own dipole and the other properties are unchecked.", "properties": {"barrier for holes": {"bar": "missed, with an error in a change of 0.63 eV, where 0.5 was allowed and predicting no change gives 1.03", "least_change_taken_as_resolved": "0.65 eV"}}, "failed": {"barrier for electrons": "an error in a change of 1.63 eV, against a bar of 0.50 and 1.60 for predicting no change"}}, "known_limit": "Against 12 measured cases on GaN and SiC, ten of this method's conduction edges were within about 0.8 eV, as often high as low. MgO's was about 3 eV too low, and that of an oxide of Al and Ti 1.5 eV too high. So a change in the barrier for electrons between insulators was no better than predicting none.", "caveats": ["By our own rule, a cell is partly crystallised if its cations' strongest Bragg peak is over half a perfect crystal's. Glassy ones have 0.15 to 0.4 of it, and some lie between.", "The hybrid's gaps of these glasses can miss those of real films by about 2 eV either way. Silica's is 9.9 eV against a measured 8.9 (Afanas'ev and Stesmans, 2000), and MgO's barriers on GaN are 2.3 eV for holes and 0.1 for electrons, against a measured 1.2 and 2.8 (Supardan and colleagues, 2019)."], "quench_ps": 13.8, "partly_crystallised": false, "strongest_bragg_peak_of_the_cations": 0.253, "barriers_ev": {"electrons": 1.087, "holes": 1.717}, "r2scan_gap_at_one_k_point_ev": 2.213, "largest_force_left_ev_angstrom": 0.048, "structure_from_learned_potential": {"lattice_angstrom": [[9.567, 5.524, 0.0], [-9.567, 5.524, 0.0], [0.0, 0.0, 48.801]], "sites_fractional": [["Ga", 0.0019, 0.5048, 0.5764], ["Ga", 0.1764, 0.8408, 0.575], ["Ga", 0.0026, 0.0012, 0.5781], ["Ga", 0.1729, 0.3291, 0.5747], ["Ga", 0.3295, 0.6611, 0.5769], ["Ga", 0.3357, 0.1669, 0.5743], ["Ga", 0.5016, 0.4974, 0.5764], ["Ga", 0.6711, 0.8358, 0.5779], ["Ga", 0.5072, 0.9992, 0.5732], ["Ga", 0.6624, 0.3289, 0.5725], ["Ga", 0.8361, 0.667, 0.5671], ["Ga", 0.8405, 0.1738, 0.5764], ["N", 0.1678, 0.6698, 0.5623], ["N", 0.3415, 0.0035, 0.5608], ["N", 0.1668, 0.1595, 0.5612], ["N", 0.339, 0.5009, 0.5621], ["N", 0.5014, 0.8276, 0.5629], ["N", 0.4988, 0.334, 0.5606], ["N", 0.6682, 0.6681, 0.5626], ["N", 0.8357, 0.0018, 0.5633], ["N", 0.6721, 0.1669, 0.5611], ["N", 0.833, 0.4978, 0.5612], ["N", 0.0042, 0.8349, 0.5623], ["N", 0.0071, 0.3399, 0.5624], ["Ga", 0.1672, 0.6669, 0.5223], ["Ga", 0.3347, 0.001, 0.5214], ["Ga", 0.1664, 0.1656, 0.5218], ["Ga", 0.3339, 0.5002, 0.5223], ["Ga", 0.4999, 0.8315, 0.5225], ["Ga", 0.4989, 0.3335, 0.5213], ["Ga", 0.6642, 0.6669, 0.5216], ["Ga", 0.8337, 0.0003, 0.523], ["Ga", 0.6678, 0.1659, 0.5214], ["Ga", 0.8339, 0.498, 0.5207], ["Ga", 0.0031, 0.8366, 0.5214], ["Ga", 0.001, 0.334, 0.5224], ["N", 0.0, 0.5, 0.5086], ["N", 0.1667, 0.8333, 0.5086], ["N", 0.0, 0.0, 0.5086], ["N", 0.1667, 0.3333, 0.5086], ["N", 0.3333, 0.6667, 0.5086], ["N", 0.3333, 0.1667, 0.5086], ["N", 0.5, 0.5, 0.5086], ["N", 0.6667, 0.8333, 0.5086], ["N", 0.5, 0.0, 0.5086], ["N", 0.6667, 0.3333, 0.5086], ["N", 0.8333, 0.6667, 0.5086], ["N", 0.8333, 0.1667, 0.5086], ["Ga", 0.0, 0.5, 0.4685], ["Ga", 0.1667, 0.8333, 0.4685], ["Ga", 0.0, 0.0, 0.4685], ["Ga", 0.1667, 0.3333, 0.4685], ["Ga", 0.3333, 0.6667, 0.4685], ["Ga", 0.3333, 0.1667, 0.4685], ["Ga", 0.5, 0.5, 0.4685], ["Ga", 0.6667, 0.8333, 0.4685], ["Ga", 0.5, 0.0, 0.4685], ["Ga", 0.6667, 0.3333, 0.4685], ["Ga", 0.8333, 0.6667, 0.4685], ["Ga", 0.8333, 0.1667, 0.4685], ["N", 0.1667, 0.6667, 0.4554], ["N", 0.3333, 1.0, 0.4554], ["N", 0.1667, 0.1667, 0.4554], ["N", 0.3333, 0.5, 0.4554], ["N", 0.5, 0.8333, 0.4554], ["N", 0.5, 0.3333, 0.4554], ["N", 0.6667, 0.6667, 0.4554], ["N", 0.8333, 1.0, 0.4554], ["N", 0.6667, 0.1667, 0.4554], ["N", 0.8333, 0.5, 0.4554], ["N", 0.0, 0.8333, 0.4554], ["N", 1.0, 0.3333, 0.4554], ["Ga", 0.1667, 0.6667, 0.4153], ["Ga", 0.3333, 1.0, 0.4153], ["Ga", 0.1667, 0.1667, 0.4153], ["Ga", 0.3333, 0.5, 0.4153], ["Ga", 0.5, 0.8333, 0.4153], ["Ga", 0.5, 0.3333, 0.4153], ["Ga", 0.6667, 0.6667, 0.4153], ["Ga", 0.8333, 1.0, 0.4153], ["Ga", 0.6667, 0.1667, 0.4153], ["Ga", 0.8333, 0.5, 0.4153], ["Ga", 0.0, 0.8333, 0.4153], ["Ga", 1.0, 0.3333, 0.4153], ["N", 0.0, 0.5, 0.4022], ["N", 0.1667, 0.8333, 0.4022], ["N", 0.0, 0.0, 0.4022], ["N", 0.1667, 0.3333, 0.4022], ["N", 0.3333, 0.6667, 0.4022], ["N", 0.3333, 0.1667, 0.4022], ["N", 0.5, 0.5, 0.4022], ["N", 0.6667, 0.8333, 0.4022], ["N", 0.5, 0.0, 0.4022], ["N", 0.6667, 0.3333, 0.4022], ["N", 0.8333, 0.6667, 0.4022], ["N", 0.8333, 0.1667, 0.4022], ["Ga", 0.0, 0.5, 0.3621], ["Ga", 0.1667, 0.8333, 0.3621], ["Ga", 0.0, 0.0, 0.3621], ["Ga", 0.1667, 0.3333, 0.3621], ["Ga", 0.3333, 0.6667, 0.3621], ["Ga", 0.3333, 0.1667, 0.3621], ["Ga", 0.5, 0.5, 0.3621], ["Ga", 0.6667, 0.8333, 0.3621], ["Ga", 0.5, 0.0, 0.3621], ["Ga", 0.6667, 0.3333, 0.3621], ["Ga", 0.8333, 0.6667, 0.3621], ["Ga", 0.8333, 0.1667, 0.3621], ["N", 0.1667, 0.6667, 0.3489], ["N", 0.3333, 1.0, 0.3489], ["N", 0.1667, 0.1667, 0.3489], ["N", 0.3333, 0.5, 0.3489], ["N", 0.5, 0.8333, 0.3489], ["N", 0.5, 0.3333, 0.3489], ["N", 0.6667, 0.6667, 0.3489], ["N", 0.8333, 1.0, 0.3489], ["N", 0.6667, 0.1667, 0.3489], ["N", 0.8333, 0.5, 0.3489], ["N", 0.0, 0.8333, 0.3489], ["N", 1.0, 0.3333, 0.3489], ["H", 0.3333, 1.0, 0.328], ["H", 0.1667, 0.1667, 0.328], ["H", 0.3333, 0.5, 0.328], ["H", 0.5, 0.8333, 0.328], ["H", 0.6667, 0.6667, 0.328], ["H", 0.6667, 0.1667, 0.328], ["H", 0.8333, 0.5, 0.328], ["H", 0.0, 0.8333, 0.328], ["H", 1.0, 0.3333, 0.328], ["Ga", 0.999, 0.5029, 0.0009], ["Ga", 0.1686, 0.8349, 0.9975], ["Ga", 0.9948, 0.9994, 0.9992], ["Ga", 0.1653, 0.3348, 0.0012], ["Ga", 0.3292, 0.6655, 0.0006], ["Ga", 0.3324, 0.1659, 0.9988], ["Ga", 0.4975, 0.5013, 0.0003], ["Ga", 0.6634, 0.8351, 0.999], ["Ga", 0.4996, 0.0051, 0.0009], ["Ga", 0.6674, 0.3349, 0.0001], ["Ga", 0.8279, 0.6677, 0.9988], ["Ga", 0.833, 0.168, 0.0013], ["N", 0.1646, 0.6674, 0.0134], ["N", 0.3322, 0.0013, 0.0133], ["N", 0.1631, 0.1655, 0.0126], ["N", 0.3318, 0.4997, 0.0139], ["N", 0.4973, 0.8351, 0.0127], ["N", 0.5003, 0.3354, 0.0127], ["N", 0.6636, 0.6687, 0.0129], ["N", 0.8298, 0.9999, 0.0132], ["N", 0.6679, 0.1697, 0.014], ["N", 0.8319, 0.5039, 0.0128], ["N", 0.9971, 0.8331, 0.0118], ["N", 0.9987, 0.3349, 0.0138], ["Ga", 0.1666, 0.6674, 0.053], ["Ga", 0.3327, 0.9999, 0.0528], ["Ga", 0.1663, 0.1661, 0.0527], ["Ga", 0.3334, 0.5, 0.0535], ["Ga", 0.5001, 0.8337, 0.0528], ["Ga", 0.4998, 0.3333, 0.0527], ["Ga", 0.6666, 0.6671, 0.0529], ["Ga", 0.8331, 0.9996, 0.0531], ["Ga", 0.6669, 0.1671, 0.0535], ["Ga", 0.833, 0.5008, 0.0529], ["Ga", 1.0, 0.8332, 0.0521], ["Ga", 0.0, 0.3336, 0.0535], ["N", 0.0, 0.5, 0.0663], ["N", 0.1667, 0.8333, 0.0663], ["N", 0.0, 0.0, 0.0663], ["N", 0.1667, 0.3333, 0.0663], ["N", 0.3333, 0.6667, 0.0663], ["N", 0.3333, 0.1667, 0.0663], ["N", 0.5, 0.5, 0.0663], ["N", 0.6667, 0.8333, 0.0663], ["N", 0.5, 0.0, 0.0663], ["N", 0.6667, 0.3333, 0.0663], ["N", 0.8333, 0.6667, 0.0663], ["N", 0.8333, 0.1667, 0.0663], ["Ga", 0.0, 0.5, 0.1064], ["Ga", 0.1667, 0.8333, 0.1064], ["Ga", 0.0, 0.0, 0.1064], ["Ga", 0.1667, 0.3333, 0.1064], ["Ga", 0.3333, 0.6667, 0.1064], ["Ga", 0.3333, 0.1667, 0.1064], ["Ga", 0.5, 0.5, 0.1064], ["Ga", 0.6667, 0.8333, 0.1064], ["Ga", 0.5, 0.0, 0.1064], ["Ga", 0.6667, 0.3333, 0.1064], ["Ga", 0.8333, 0.6667, 0.1064], ["Ga", 0.8333, 0.1667, 0.1064], ["N", 0.1667, 0.6667, 0.1196], ["N", 0.3333, 1.0, 0.1196], ["N", 0.1667, 0.1667, 0.1196], ["N", 0.3333, 0.5, 0.1196], ["N", 0.5, 0.8333, 0.1196], ["N", 0.5, 0.3333, 0.1196], ["N", 0.6667, 0.6667, 0.1196], ["N", 0.8333, 1.0, 0.1196], ["N", 0.6667, 0.1667, 0.1196], ["N", 0.8333, 0.5, 0.1196], ["N", 0.0, 0.8333, 0.1196], ["N", 1.0, 0.3333, 0.1196], ["Ga", 0.1667, 0.6667, 0.1597], ["Ga", 0.3333, 1.0, 0.1597], ["Ga", 0.1667, 0.1667, 0.1597], ["Ga", 0.3333, 0.5, 0.1597], ["Ga", 0.5, 0.8333, 0.1597], ["Ga", 0.5, 0.3333, 0.1597], ["Ga", 0.6667, 0.6667, 0.1597], ["Ga", 0.8333, 1.0, 0.1597], ["Ga", 0.6667, 0.1667, 0.1597], ["Ga", 0.8333, 0.5, 0.1597], ["Ga", 0.0, 0.8333, 0.1597], ["Ga", 1.0, 0.3333, 0.1597], ["N", 0.0, 0.5, 0.1728], ["N", 0.1667, 0.8333, 0.1728], ["N", 0.0, 0.0, 0.1728], ["N", 0.1667, 0.3333, 0.1728], ["N", 0.3333, 0.6667, 0.1728], ["N", 0.3333, 0.1667, 0.1728], ["N", 0.5, 0.5, 0.1728], ["N", 0.6667, 0.8333, 0.1728], ["N", 0.5, 0.0, 0.1728], ["N", 0.6667, 0.3333, 0.1728], ["N", 0.8333, 0.6667, 0.1728], ["N", 0.8333, 0.1667, 0.1728], ["Ga", 0.0, 0.5, 0.2129], ["Ga", 0.1667, 0.8333, 0.2129], ["Ga", 0.0, 0.0, 0.2129], ["Ga", 0.1667, 0.3333, 0.2129], ["Ga", 0.3333, 0.6667, 0.2129], ["Ga", 0.3333, 0.1667, 0.2129], ["Ga", 0.5, 0.5, 0.2129], ["Ga", 0.6667, 0.8333, 0.2129], ["Ga", 0.5, 0.0, 0.2129], ["Ga", 0.6667, 0.3333, 0.2129], ["Ga", 0.8333, 0.6667, 0.2129], ["Ga", 0.8333, 0.1667, 0.2129], ["N", 0.1667, 0.6667, 0.226], ["N", 0.3333, 1.0, 0.226], ["N", 0.1667, 0.1667, 0.226], ["N", 0.3333, 0.5, 0.226], ["N", 0.5, 0.8333, 0.226], ["N", 0.5, 0.3333, 0.226], ["N", 0.6667, 0.6667, 0.226], ["N", 0.8333, 1.0, 0.226], ["N", 0.6667, 0.1667, 0.226], ["N", 0.8333, 0.5, 0.226], ["N", 0.0, 0.8333, 0.226], ["N", 1.0, 0.3333, 0.226], ["H", 0.3333, 1.0, 0.2469], ["H", 0.1667, 0.1667, 0.2469], ["H", 0.3333, 0.5, 0.2469], ["H", 0.5, 0.8333, 0.2469], ["H", 0.6667, 0.6667, 0.2469], ["H", 0.6667, 0.1667, 0.2469], ["H", 0.8333, 0.5, 0.2469], ["H", 0.0, 0.8333, 0.2469], ["H", 1.0, 0.3333, 0.2469], ["Ti", 0.1447, 0.6352, 0.9017], ["O", 0.3792, 0.0138, 0.784], ["O", 0.6413, 0.3156, 0.6095], ["Ca", 0.8041, 0.3386, 0.6368], ["Ca", 0.6329, 0.7274, 0.7149], ["Ca", 0.1652, 0.1771, 0.9399], ["Ti", 0.8315, 0.0027, 0.9355], ["O", 0.231, 0.481, 0.6893], ["O", 0.4602, 0.7464, 0.7343], ["O", 0.1662, 0.7913, 0.7053], ["Ti", 0.2957, 0.8366, 0.7963], ["O", 0.8716, 0.3261, 0.9167], ["O", 0.7522, 0.9537, 0.8321], ["O", 0.4804, 0.8387, 0.7988], ["Ti", 0.5236, 0.3369, 0.6336], ["O", 0.9766, 0.4758, 0.9631], ["O", 0.3118, 0.8119, 0.8987], ["Ti", 0.8654, 0.3606, 0.8245], ["O", 0.6935, 0.3787, 0.7273], ["O", 0.4805, 0.6584, 0.9201], ["Ca", 0.5096, 0.959, 0.748], ["Ti", 0.3014, 0.95, 0.6896], ["O", 0.361, 0.1682, 0.6126], ["Ca", 0.6508, 0.5089, 0.8094], ["O", 0.5943, 0.2121, 0.9135], ["O", 0.4864, 0.473, 0.71], ["Ca", 0.4619, 0.8433, 0.9374], ["Ca", 0.091, 0.3321, 0.8821], ["O", 0.0044, 0.662, 0.9094], ["O", 0.6669, 0.8399, 0.961], ["Ca", 0.4696, 0.5413, 0.8817], ["O", 0.8149, 0.6739, 0.7232], ["Ti", 0.7243, 0.535, 0.7474], ["Ca", 0.7244, 0.1656, 0.8811], ["O", 0.0282, 0.2146, 0.6639], ["Ca", 0.4743, 0.7853, 0.6375], ["O", 0.1578, 0.4907, 0.9209], ["O", 0.4922, 0.5151, 0.9617], ["O", 0.1054, 0.8021, 0.7866], ["O", 0.0219, 0.5094, 0.8072], ["O", 0.6853, 0.026, 0.9202], ["Ti", 0.8863, 0.066, 0.7343], ["Ti", 0.2869, 0.3194, 0.8204], ["O", 0.9972, 0.9905, 0.6151], ["O", 0.9162, 0.2682, 0.8484], ["O", 0.74, 0.0663, 0.7498], ["O", 0.3338, 0.8717, 0.6572], ["Ca", 0.126, 0.4348, 0.6309], ["O", 0.8426, 0.1763, 0.9624], ["O", 0.7815, 0.2338, 0.7973], ["O", 0.1331, 0.1491, 0.8144], ["O", 0.5099, 0.9884, 0.6117], ["O", 0.6749, 0.3257, 0.9622], ["Ca", 0.8153, 0.4934, 0.9297], ["Ca", 0.0055, 0.8242, 0.9384], ["O", 0.2761, 0.4408, 0.7978], ["Ca", 0.9112, 0.1101, 0.8056], ["O", 0.3309, 0.6502, 0.9633], ["O", 0.1615, 0.3507, 0.9628], ["O", 0.2993, 0.6373, 0.614], ["Ca", 0.4392, 0.6276, 0.7748], ["Ca", 0.2292, 0.6442, 0.7243], ["Ti", 0.9938, 0.3491, 0.9436], ["O", 0.3243, 0.3748, 0.9156], ["O", 0.2394, 0.6815, 0.774], ["Ca", 0.163, 0.0292, 0.7812], ["O", 0.5949, 0.557, 0.7641], ["Ca", 0.4944, 0.3282, 0.9356], ["O", 0.6444, 0.5457, 0.9134], ["Ca", 0.2272, 0.5626, 0.8301], ["Ca", 0.7126, 0.6635, 0.6405], ["O", 0.4782, 0.1529, 0.6557], ["Ca", 0.9907, 0.8615, 0.6984], ["Ti", 0.0288, 0.6135, 0.7768], ["O", 0.1915, 0.3112, 0.6107], ["O", 0.1713, 0.8311, 0.9612], ["Ti", 0.384, 0.0157, 0.6293], ["O", 0.7207, 0.3733, 0.8371], ["O", 0.5796, 0.6584, 0.8188], ["O", 0.3328, 0.1789, 0.9622], ["O", 0.2011, 0.031, 0.6804], ["O", 0.5285, 0.0334, 0.9633], ["O", 0.5393, 0.4905, 0.6135], ["O", 0.9631, 0.4265, 0.6736], ["Ca", 0.8493, 0.5339, 0.6921], ["O", 0.5391, 0.6654, 0.6692], ["O", 0.6642, 0.4277, 0.6597], ["Ti", 0.6628, 0.6793, 0.9377], ["O", 0.6748, 0.8263, 0.616], ["O", 0.1221, 0.5538, 0.8698], ["O", 0.28, 0.4019, 0.8535], ["O", 0.8358, 0.9416, 0.7065], ["O", 0.9746, 0.9994, 0.9611], ["O", 0.2664, 0.806, 0.8338], ["Ti", 0.3374, 0.5143, 0.9411], ["Ca", 0.8261, 0.3075, 0.7515], ["O", 0.4354, 0.0515, 0.7146], ["O", 0.4586, 0.7446, 0.8582], ["Ti", 0.6659, 0.1693, 0.9421], ["O", 0.7992, 0.6595, 0.9603], ["O", 0.8249, 0.5346, 0.7783], ["O", 0.5189, 0.0315, 0.8564], ["O", 0.9869, 0.5189, 0.6139], ["O", 0.3829, 0.3438, 0.6604], ["O", 0.8041, 0.8394, 0.9189], ["Ti", 0.4057, 0.4903, 0.6809], ["Ca", 0.5019, 0.2735, 0.6971], ["O", 0.2075, 0.8857, 0.6117], ["Ti", 0.0439, 0.3349, 0.6892], ["Ca", 0.0921, 0.717, 0.6411], ["Ca", 0.5405, 0.1661, 0.818], ["O", 0.9739, 0.2565, 0.7227], ["O", 0.9761, 0.1508, 0.9166], ["Ti", 0.5842, 0.8164, 0.8271], ["Ti", 0.3847, 0.8591, 0.8636], ["Ca", 0.8498, 0.0293, 0.6359], ["O", 0.9121, 0.7148, 0.6631], ["Ca", 0.1811, 0.1532, 0.6404], ["O", 0.9843, 0.0428, 0.7612], ["O", 0.4438, 0.3059, 0.8147], ["O", 0.8514, 0.1971, 0.6135], ["O", 0.0088, 0.5335, 0.7435]]}, "structure_after_r2scan": {"lattice_angstrom": [[9.567, 5.524, 0.0], [-9.567, 5.524, 0.0], [0.0, 0.0, 48.801]], "sites_fractional": [["Ga", 0.0018, 0.5053, 0.5763], ["Ga", 0.1766, 0.8406, 0.5755], ["Ga", 0.0026, 0.001, 0.5779], ["Ga", 0.1739, 0.3283, 0.5748], ["Ga", 0.3293, 0.6604, 0.5768], ["Ga", 0.3367, 0.1664, 0.5745], ["Ga", 0.5024, 0.4972, 0.5766], ["Ga", 0.6714, 0.8351, 0.5781], ["Ga", 0.5069, 0.9984, 0.5733], ["Ga", 0.6633, 0.3291, 0.5723], ["Ga", 0.8365, 0.6667, 0.5673], ["Ga", 0.8406, 0.1733, 0.5766], ["N", 0.1682, 0.6701, 0.5623], ["N", 0.3416, 0.003, 0.5611], ["N", 0.168, 0.1593, 0.5613], ["N", 0.3395, 0.5005, 0.5622], ["N", 0.5016, 0.8273, 0.563], ["N", 0.4992, 0.3337, 0.5608], ["N", 0.6684, 0.6677, 0.5626], ["N", 0.8358, 0.0017, 0.5633], ["N", 0.672, 0.1662, 0.5612], ["N", 0.8333, 0.4977, 0.5611], ["N", 0.0049, 0.8349, 0.5625], ["N", 0.0077, 0.3397, 0.5627], ["Ga", 0.1673, 0.6672, 0.5224], ["Ga", 0.3347, 0.0009, 0.5216], ["Ga", 0.1666, 0.1656, 0.5219], ["Ga", 0.334, 0.5002, 0.5224], ["Ga", 0.4999, 0.8315, 0.5226], ["Ga", 0.4988, 0.3334, 0.5214], ["Ga", 0.6642, 0.667, 0.5217], ["Ga", 0.8336, 0.0004, 0.5231], ["Ga", 0.6678, 0.1658, 0.5215], ["Ga", 0.834, 0.4981, 0.5207], ["Ga", 0.0033, 0.8367, 0.5216], ["Ga", 0.0011, 0.3341, 0.5226], ["N", 0.0, 0.5, 0.5086], ["N", 0.1667, 0.8333, 0.5086], ["N", 0.0, 0.0, 0.5086], ["N", 0.1667, 0.3333, 0.5086], ["N", 0.3333, 0.6667, 0.5086], ["N", 0.3333, 0.1667, 0.5086], ["N", 0.5, 0.5, 0.5086], ["N", 0.6667, 0.8333, 0.5086], ["N", 0.5, 0.0, 0.5086], ["N", 0.6667, 0.3333, 0.5086], ["N", 0.8333, 0.6667, 0.5086], ["N", 0.8333, 0.1667, 0.5086], ["Ga", 0.0, 0.5, 0.4685], ["Ga", 0.1667, 0.8333, 0.4685], ["Ga", 0.0, 0.0, 0.4685], ["Ga", 0.1667, 0.3333, 0.4685], ["Ga", 0.3333, 0.6667, 0.4685], ["Ga", 0.3333, 0.1667, 0.4685], ["Ga", 0.5, 0.5, 0.4685], ["Ga", 0.6667, 0.8333, 0.4685], ["Ga", 0.5, 0.0, 0.4685], ["Ga", 0.6667, 0.3333, 0.4685], ["Ga", 0.8333, 0.6667, 0.4685], ["Ga", 0.8333, 0.1667, 0.4685], ["N", 0.1667, 0.6667, 0.4554], ["N", 0.3333, 1.0, 0.4554], ["N", 0.1667, 0.1667, 0.4554], ["N", 0.3333, 0.5, 0.4554], ["N", 0.5, 0.8333, 0.4554], ["N", 0.5, 0.3333, 0.4554], ["N", 0.6667, 0.6667, 0.4554], ["N", 0.8333, 1.0, 0.4554], ["N", 0.6667, 0.1667, 0.4554], ["N", 0.8333, 0.5, 0.4554], ["N", 0.0, 0.8333, 0.4554], ["N", 1.0, 0.3333, 0.4554], ["Ga", 0.1667, 0.6667, 0.4153], ["Ga", 0.3333, 1.0, 0.4153], ["Ga", 0.1667, 0.1667, 0.4153], ["Ga", 0.3333, 0.5, 0.4153], ["Ga", 0.5, 0.8333, 0.4153], ["Ga", 0.5, 0.3333, 0.4153], ["Ga", 0.6667, 0.6667, 0.4153], ["Ga", 0.8333, 1.0, 0.4153], ["Ga", 0.6667, 0.1667, 0.4153], ["Ga", 0.8333, 0.5, 0.4153], ["Ga", 0.0, 0.8333, 0.4153], ["Ga", 1.0, 0.3333, 0.4153], ["N", 0.0, 0.5, 0.4022], ["N", 0.1667, 0.8333, 0.4022], ["N", 0.0, 0.0, 0.4022], ["N", 0.1667, 0.3333, 0.4022], ["N", 0.3333, 0.6667, 0.4022], ["N", 0.3333, 0.1667, 0.4022], ["N", 0.5, 0.5, 0.4022], ["N", 0.6667, 0.8333, 0.4022], ["N", 0.5, 0.0, 0.4022], ["N", 0.6667, 0.3333, 0.4022], ["N", 0.8333, 0.6667, 0.4022], ["N", 0.8333, 0.1667, 0.4022], ["Ga", 0.0, 0.5, 0.3621], ["Ga", 0.1667, 0.8333, 0.3621], ["Ga", 0.0, 0.0, 0.3621], ["Ga", 0.1667, 0.3333, 0.3621], ["Ga", 0.3333, 0.6667, 0.3621], ["Ga", 0.3333, 0.1667, 0.3621], ["Ga", 0.5, 0.5, 0.3621], ["Ga", 0.6667, 0.8333, 0.3621], ["Ga", 0.5, 0.0, 0.3621], ["Ga", 0.6667, 0.3333, 0.3621], ["Ga", 0.8333, 0.6667, 0.3621], ["Ga", 0.8333, 0.1667, 0.3621], ["N", 0.1667, 0.6667, 0.3489], ["N", 0.3333, 1.0, 0.3489], ["N", 0.1667, 0.1667, 0.3489], ["N", 0.3333, 0.5, 0.3489], ["N", 0.5, 0.8333, 0.3489], ["N", 0.5, 0.3333, 0.3489], ["N", 0.6667, 0.6667, 0.3489], ["N", 0.8333, 1.0, 0.3489], ["N", 0.6667, 0.1667, 0.3489], ["N", 0.8333, 0.5, 0.3489], ["N", 0.0, 0.8333, 0.3489], ["N", 1.0, 0.3333, 0.3489], ["H", 0.3333, 1.0, 0.328], ["H", 0.1667, 0.1667, 0.328], ["H", 0.3333, 0.5, 0.328], ["H", 0.5, 0.8333, 0.328], ["H", 0.6667, 0.6667, 0.328], ["H", 0.6667, 0.1667, 0.328], ["H", 0.8333, 0.5, 0.328], ["H", 0.0, 0.8333, 0.328], ["H", 1.0, 0.3333, 0.328], ["Ga", 0.9974, 0.5017, 0.0008], ["Ga", 0.1671, 0.8337, 0.9974], ["Ga", 0.9932, 0.9979, 0.9992], ["Ga", 0.1636, 0.3339, 0.0012], ["Ga", 0.328, 0.6643, 0.0007], ["Ga", 0.3305, 0.1647, 0.9989], ["Ga", 0.4963, 0.5004, 0.0003], ["Ga", 0.6622, 0.8339, 0.9989], ["Ga", 0.4979, 0.0035, 0.0012], ["Ga", 0.6659, 0.3335, 0.0003], ["Ga", 0.8262, 0.6662, 0.9987], ["Ga", 0.8315, 0.1669, 0.0013], ["N", 0.1634, 0.6662, 0.0132], ["N", 0.3307, 0.0001, 0.0132], ["N", 0.1615, 0.1648, 0.0125], ["N", 0.3306, 0.4986, 0.0138], ["N", 0.4963, 0.8337, 0.0126], ["N", 0.4989, 0.3345, 0.0126], ["N", 0.6625, 0.6679, 0.0128], ["N", 0.8284, 0.9989, 0.0131], ["N", 0.6666, 0.1685, 0.0139], ["N", 0.8306, 0.5028, 0.0127], ["N", 0.9956, 0.8319, 0.0117], ["N", 0.9973, 0.3341, 0.0137], ["Ga", 0.1664, 0.6673, 0.053], ["Ga", 0.3324, 0.9997, 0.0529], ["Ga", 0.166, 0.166, 0.0527], ["Ga", 0.3332, 0.4999, 0.0535], ["Ga", 0.4999, 0.8335, 0.0529], ["Ga", 0.4996, 0.3333, 0.0528], ["Ga", 0.6665, 0.6671, 0.0529], ["Ga", 0.8329, 0.9995, 0.0531], ["Ga", 0.6667, 0.167, 0.0536], ["Ga", 0.8329, 0.5008, 0.0529], ["Ga", 0.9997, 0.833, 0.0521], ["Ga", 0.9999, 0.3336, 0.0535], ["N", 0.0, 0.5, 0.0663], ["N", 0.1667, 0.8333, 0.0663], ["N", 0.0, 0.0, 0.0663], ["N", 0.1667, 0.3333, 0.0663], ["N", 0.3333, 0.6667, 0.0663], ["N", 0.3333, 0.1667, 0.0663], ["N", 0.5, 0.5, 0.0663], ["N", 0.6667, 0.8333, 0.0663], ["N", 0.5, 0.0, 0.0663], ["N", 0.6667, 0.3333, 0.0663], ["N", 0.8333, 0.6667, 0.0663], ["N", 0.8333, 0.1667, 0.0663], ["Ga", 0.0, 0.5, 0.1064], ["Ga", 0.1667, 0.8333, 0.1064], ["Ga", 0.0, 0.0, 0.1064], ["Ga", 0.1667, 0.3333, 0.1064], ["Ga", 0.3333, 0.6667, 0.1064], ["Ga", 0.3333, 0.1667, 0.1064], ["Ga", 0.5, 0.5, 0.1064], ["Ga", 0.6667, 0.8333, 0.1064], ["Ga", 0.5, 0.0, 0.1064], ["Ga", 0.6667, 0.3333, 0.1064], ["Ga", 0.8333, 0.6667, 0.1064], ["Ga", 0.8333, 0.1667, 0.1064], ["N", 0.1667, 0.6667, 0.1196], ["N", 0.3333, 1.0, 0.1196], ["N", 0.1667, 0.1667, 0.1196], ["N", 0.3333, 0.5, 0.1196], ["N", 0.5, 0.8333, 0.1196], ["N", 0.5, 0.3333, 0.1196], ["N", 0.6667, 0.6667, 0.1196], ["N", 0.8333, 1.0, 0.1196], ["N", 0.6667, 0.1667, 0.1196], ["N", 0.8333, 0.5, 0.1196], ["N", 0.0, 0.8333, 0.1196], ["N", 1.0, 0.3333, 0.1196], ["Ga", 0.1667, 0.6667, 0.1597], ["Ga", 0.3333, 1.0, 0.1597], ["Ga", 0.1667, 0.1667, 0.1597], ["Ga", 0.3333, 0.5, 0.1597], ["Ga", 0.5, 0.8333, 0.1597], ["Ga", 0.5, 0.3333, 0.1597], ["Ga", 0.6667, 0.6667, 0.1597], ["Ga", 0.8333, 1.0, 0.1597], ["Ga", 0.6667, 0.1667, 0.1597], ["Ga", 0.8333, 0.5, 0.1597], ["Ga", 0.0, 0.8333, 0.1597], ["Ga", 1.0, 0.3333, 0.1597], ["N", 0.0, 0.5, 0.1728], ["N", 0.1667, 0.8333, 0.1728], ["N", 0.0, 0.0, 0.1728], ["N", 0.1667, 0.3333, 0.1728], ["N", 0.3333, 0.6667, 0.1728], ["N", 0.3333, 0.1667, 0.1728], ["N", 0.5, 0.5, 0.1728], ["N", 0.6667, 0.8333, 0.1728], ["N", 0.5, 0.0, 0.1728], ["N", 0.6667, 0.3333, 0.1728], ["N", 0.8333, 0.6667, 0.1728], ["N", 0.8333, 0.1667, 0.1728], ["Ga", 0.0, 0.5, 0.2129], ["Ga", 0.1667, 0.8333, 0.2129], ["Ga", 0.0, 0.0, 0.2129], ["Ga", 0.1667, 0.3333, 0.2129], ["Ga", 0.3333, 0.6667, 0.2129], ["Ga", 0.3333, 0.1667, 0.2129], ["Ga", 0.5, 0.5, 0.2129], ["Ga", 0.6667, 0.8333, 0.2129], ["Ga", 0.5, 0.0, 0.2129], ["Ga", 0.6667, 0.3333, 0.2129], ["Ga", 0.8333, 0.6667, 0.2129], ["Ga", 0.8333, 0.1667, 0.2129], ["N", 0.1667, 0.6667, 0.226], ["N", 0.3333, 1.0, 0.226], ["N", 0.1667, 0.1667, 0.226], ["N", 0.3333, 0.5, 0.226], ["N", 0.5, 0.8333, 0.226], ["N", 0.5, 0.3333, 0.226], ["N", 0.6667, 0.6667, 0.226], ["N", 0.8333, 1.0, 0.226], ["N", 0.6667, 0.1667, 0.226], ["N", 0.8333, 0.5, 0.226], ["N", 0.0, 0.8333, 0.226], ["N", 1.0, 0.3333, 0.226], ["H", 0.3333, 1.0, 0.2469], ["H", 0.1667, 0.1667, 0.2469], ["H", 0.3333, 0.5, 0.2469], ["H", 0.5, 0.8333, 0.2469], ["H", 0.6667, 0.6667, 0.2469], ["H", 0.6667, 0.1667, 0.2469], ["H", 0.8333, 0.5, 0.2469], ["H", 0.0, 0.8333, 0.2469], ["H", 1.0, 0.3333, 0.2469], ["Ti", 0.1364, 0.6253, 0.901], ["O", 0.3815, 0.0016, 0.7824], ["O", 0.6461, 0.3195, 0.6093], ["Ca", 0.8044, 0.3373, 0.637], ["Ca", 0.6307, 0.7221, 0.7138], ["Ca", 0.161, 0.1728, 0.9399], ["Ti", 0.8267, 0.9971, 0.9357], ["O", 0.2323, 0.4765, 0.692], ["O", 0.4638, 0.7425, 0.7356], ["O", 0.1678, 0.7857, 0.7067], ["Ti", 0.2922, 0.8249, 0.7956], ["O", 0.8709, 0.3248, 0.9158], ["O", 0.7463, 0.9279, 0.8318], ["O", 0.4802, 0.8277, 0.7984], ["Ti", 0.5266, 0.3366, 0.6335], ["O", 0.9736, 0.4723, 0.9629], ["O", 0.3044, 0.8016, 0.8979], ["Ti", 0.8489, 0.3475, 0.8243], ["O", 0.6977, 0.3725, 0.7274], ["O", 0.4757, 0.6529, 0.9197], ["Ca", 0.5317, 0.9557, 0.7505], ["Ti", 0.3067, 0.942, 0.6911], ["O", 0.3633, 0.1671, 0.6128], ["Ca", 0.6333, 0.4871, 0.8091], ["O", 0.5895, 0.2082, 0.914], ["O", 0.4907, 0.4681, 0.7099], ["Ca", 0.4561, 0.8387, 0.9371], ["Ca", 0.0763, 0.3203, 0.882], ["O", 0.9986, 0.6558, 0.9089], ["O", 0.6637, 0.8364, 0.9608], ["Ca", 0.4552, 0.5242, 0.8821], ["O", 0.8101, 0.6699, 0.7241], ["Ti", 0.7209, 0.5259, 0.7476], ["Ca", 0.712, 0.1616, 0.8819], ["O", 0.0334, 0.2193, 0.6633], ["Ca", 0.4749, 0.7827, 0.6377], ["O", 0.1545, 0.4858, 0.9204], ["O", 0.489, 0.5119, 0.9617], ["O", 0.1067, 0.7942, 0.7851], ["O", 0.0093, 0.4933, 0.8076], ["O", 0.6806, 0.0226, 0.9202], ["Ti", 0.8981, 0.0566, 0.73], ["Ti", 0.2658, 0.297, 0.8185], ["O", 0.9987, 0.9928, 0.6149], ["O", 0.8982, 0.2508, 0.8474], ["O", 0.7751, 0.047, 0.756], ["O", 0.3369, 0.869, 0.6579], ["Ca", 0.1234, 0.4329, 0.63], ["O", 0.8383, 0.1736, 0.9623], ["O", 0.7601, 0.2217, 0.797], ["O", 0.111, 0.1329, 0.8077], ["O", 0.5075, 0.9857, 0.6117], ["O", 0.671, 0.3215, 0.9624], ["Ca", 0.8108, 0.4885, 0.9298], ["Ca", 0.0016, 0.8194, 0.9382], ["O", 0.2666, 0.4267, 0.7968], ["Ca", 0.8861, 0.0976, 0.8063], ["O", 0.3288, 0.6465, 0.9633], ["O", 0.1577, 0.3473, 0.9627], ["O", 0.2992, 0.6363, 0.6139], ["Ca", 0.4355, 0.612, 0.7747], ["Ca", 0.2317, 0.6404, 0.7261], ["Ti", 0.9904, 0.3457, 0.9435], ["O", 0.3201, 0.369, 0.9157], ["O", 0.2334, 0.6613, 0.7761], ["Ca", 0.1688, 0.0217, 0.776], ["O", 0.5841, 0.533, 0.7647], ["Ca", 0.4904, 0.3232, 0.9359], ["O", 0.6396, 0.5401, 0.9132], ["Ca", 0.2172, 0.5474, 0.8291], ["Ca", 0.7132, 0.6618, 0.6415], ["O", 0.4891, 0.1555, 0.6552], ["Ca", 0.9987, 0.8677, 0.7015], ["Ti", 0.0232, 0.6025, 0.7773], ["O", 0.1935, 0.3112, 0.6107], ["O", 0.167, 0.8271, 0.961], ["Ti", 0.3846, 0.0141, 0.6301], ["O", 0.7044, 0.3582, 0.8377], ["O", 0.5617, 0.635, 0.8182], ["O", 0.3282, 0.1749, 0.9623], ["O", 0.2136, 0.0291, 0.6811], ["O", 0.5238, 0.0274, 0.9635], ["O", 0.5396, 0.4898, 0.6137], ["O", 0.9698, 0.4332, 0.6727], ["Ca", 0.851, 0.5357, 0.6922], ["O", 0.5334, 0.658, 0.6692], ["O", 0.6673, 0.4297, 0.6598], ["Ti", 0.6584, 0.6746, 0.9373], ["O", 0.6759, 0.8253, 0.6161], ["O", 0.114, 0.5427, 0.869], ["O", 0.2584, 0.376, 0.852], ["O", 0.8193, 0.938, 0.7019], ["O", 0.9707, 0.9954, 0.961], ["O", 0.2606, 0.7962, 0.833], ["Ti", 0.3342, 0.5105, 0.9413], ["Ca", 0.8298, 0.2987, 0.7515], ["O", 0.4493, 0.0423, 0.7149], ["O", 0.4481, 0.7275, 0.8577], ["Ti", 0.6611, 0.1639, 0.9428], ["O", 0.7957, 0.6555, 0.96], ["O", 0.822, 0.5296, 0.7788], ["O", 0.5132, 0.0175, 0.8562], ["O", 0.9857, 0.5197, 0.6137], ["O", 0.3832, 0.3387, 0.6606], ["O", 0.8, 0.8353, 0.9187], ["Ti", 0.4039, 0.4827, 0.6815], ["Ca", 0.5044, 0.266, 0.6967], ["O", 0.2079, 0.884, 0.6124], ["Ti", 0.045, 0.3374, 0.6886], ["Ca", 0.0919, 0.7157, 0.642], ["Ca", 0.5261, 0.1493, 0.818], ["O", 0.9594, 0.246, 0.7205], ["O", 0.9717, 0.1465, 0.9168], ["Ti", 0.5753, 0.7966, 0.827], ["Ti", 0.3777, 0.8451, 0.8631], ["Ca", 0.8506, 0.0274, 0.6368], ["O", 0.9146, 0.7183, 0.6645], ["Ca", 0.1829, 0.1521, 0.6403], ["O", 0.0303, 0.0198, 0.7417], ["O", 0.4222, 0.2812, 0.8134], ["O", 0.8522, 0.1956, 0.6138], ["O", 0.0074, 0.5234, 0.7441]]}, "definitions": "The barrier for holes is the channel's valence edge less the insulator's, and that for electrons is the insulator's conduction edge less the channel's. By our own rule, the glass's valence edge passes over one filled level for every 20 anions, which in oxides usually puts it 0.2 to 0.7 eV under the highest, and with nitrogen can put it further. Its conduction edge passes over up to as many empty levels that are spread over fewer than ten atoms.", "run_times": ["r²SCAN and HSE06 on the channel's crystal (4 atoms): 11 s on 16 vCPUs (Intel Xeon).", "melt, quench and vibrations of the glass with PET-MAD, 6 runs (108 atoms): 1,828 to 1,943 s each on 4 vCPUs (AMD EPYC).", "r²SCAN relaxation of the glass in the DFT code, 6 runs (108 atoms): 170 to 753 s each on 16 vCPUs (AMD EPYC, Intel Xeon).", "levels of the glass in the DFT code, once with HSE06 and twice with dielectric-dependent PBE0, 6 runs (108 atoms): 351 to 775 s each on 16 vCPUs (AMD EPYC, Intel Xeon).", "melt and quench of the insulator on the channel with PET-MAD, 10 runs (290 atoms): 640 to 1,522 s each on 16 vCPUs (AMD EPYC, Intel Xeon).", "r²SCAN relaxation of the stack in the DFT code, 10 runs (380 atoms): 439 to 1,402 s each on 16 vCPUs (Intel Xeon)."]}